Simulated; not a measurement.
{"formula": "Sc2FeRu2Rh3B2", "space_group": "Pbam", "property": "Bader charges", "method": {"name": "r²SCAN, with Bader's analysis of the density", "program": "our DFT code", "known_error": "In our tests on over 100 crystals, our DFT code's and VASP's mean charges of an element differed by 0.01 e in the median, and by about 0.3 e at most, in perchlorates, where our DFT code's match a calculation with all the electrons."}, "notes": ["Sites are numbered by element in the order of the structure's list, and are given only where an element's atoms differ by 0.05 e or more.", "A Bader charge is not an oxidation state: in a salt it's usually smaller, and in an alloy it also counts how the atoms share the space.", "Our own script averages the atoms' charges, and gives any maximum of the density on a bond between two like atoms of a non-metal or metalloid to those atoms.", "Electrons between the atoms, as in an electride, count as an atom's unless the density has a maximum there.", "The remaining notes are on the crystal's structure and ground state.", "r²SCAN puts the magnetic metals Cr, Fe and Co too low in energy beside many of their compounds, so one that has been made can seem unstable, most of all where that element is among its competing phases.", "r²SCAN can give a metal moments that are too large, or that the real one lacks, and can choose the wrong order."], "structure": {"cell": {"a": 9.233, "b": 9.325, "c": 3.024}, "sites": [["Sc", "4g", 0.1756, 0.3236, 0], ["Fe", "2a", 0, 0, 0], ["Ru", "4h", 0.0699, 0.7853, 0.5], ["Rh", "2d", 0, 0.5, 0.5], ["Rh", "4h", 0.2165, 0.0706, 0.5], ["B", "4g", 0.121, 0.631, 0]], "relaxed_in": "r²SCAN", "starting_structure": "a calculated one from the Materials Project"}, "values": {"mean_charges_e": {"Sc": 1.62, "Fe": 0.49, "Ru": -0.64, "Rh": -0.69, "B": -0.2}, "charges_of_unlike_sites_e": {"Rh1": -0.59, "Rh2": -0.74}, "mean_basin_volumes_Å3": {"Sc": 9.7, "Fe": 11.1, "Ru": 17.2, "Rh": 16.7, "B": 7.5}}, "ground_state": {"method": "r²SCAN", "program": "our DFT code", "energy_above_hull_meV_per_atom": 21, "magnetic_order": "antiferromagnetic"}, "run_times": {"this_property": ["Our DFT code, r²SCAN single point with Bader charges (20 atoms, 352 k-points, spin-polarised): 2.4 min on 16 vCPUs (Intel Xeon)."]}}